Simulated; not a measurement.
{"material": "amorphous InGaZnO₄", "defect": "Ca in place of Zn", "method": "These results are calculated by density functional theory, in the hybrid HSE06 unless a key names another functional. The film is modelled by 6 periodic cells, with no surface, which were chosen from 8 for a low energy and a wide gap. First the learned potential PET-MAD-S 1.6 quenched them from the melt at about 60 K/ps, with springs to keep hot anions from pairing. r²SCAN then aged each by keeping whichever of over 100 local disturbances lowered it, and r²SCAN+rVV10 relaxed it to zero stress. Plain r²SCAN then relaxed its atoms once more. Each site is a random Zn atom of a cell. The film only relaxes about the defect, and isn't melted or annealed with it, so an impurity that was there during growth may be bonded otherwise. Our plane-wave PAW DFT code relaxed each charge at fixed volume and spin, first in r²SCAN (500 eV) from distorted starts and from the neighbouring charges' structures, and then in HSE06 (450 eV) from the best of those, at the k-point (¼, ¼, ¼), with Γ too for the band edges. Spin–orbit coupling and zero-point motion are left out. Charged cells have Kumagai and Oba's correction, and vertical levels that of Gake et al., both in our own code, with the film's dielectric constants from perturbation theory in r²SCAN, at Γ in one to three of its cells.", "known_error": "In our tests, mostly on vacancies, H and main-group guests in oxides and nitrides, a site's thermodynamic level in HSE06 moved by 0.05 eV in VASP at the same structures (root mean square), by 0.2 in a cell four times as large, and by 0.2 with 60% more starts, which moved a mean of six sites by 0.1. Most hardly moved, and a few by 1 eV or more. Those starts moved HSE06's vertical levels by 0.4 eV, and formation energies in both HSE06 and r²SCAN by 0.2, apart from two sites in Si₃N₄. Where we compared them, HSE06's gaps of such cells lay from about 1.5 eV under measured ones (SiO₂ and AlN) to about 1 over (Nb₂O₅), so whether a level near an edge is in a real film's gap isn't settled.", "check_against_measurements": "In HSE06, eleven vertical levels in amorphous oxides were 0.9 eV from measured absorption, photoemission and detrapping energies (root mean square), which misses our bar of 0.6, though an absorption also has the attraction that these leave out. The error in a change was 1.2 eV, against 2.1 for predicting none. HSE06's thermodynamic levels in two silicate glasses failed against redox potentials in melts: under 80% of pairs were in order, and changes were worse than predicting none. A melt compensates each charge and these cells don't, and the errors follow the defect's charge, by about 1 eV for each unit.", "definitions": "A level is the Fermi level at which two relaxed charges are equal in energy, whatever barrier lies between them. A vertical level keeps the atoms of its first charge, and has no attraction between electron and hole. Each method's edges are its own highest filled and lowest empty levels of the same cell with nothing added. They can be tail states, and they and the film's own traps can lie on the miscoordinated atoms that a fast quench leaves. U is the level at which a charge gains an electron less that at which it loses one. It is given only at sites where every carrier is on or beside the defect, and the spin on the Ca changes in both steps with no bond between anions made or broken, so its mean needn't be the difference of the mean levels. A carrier counts as spread if under about half of it lies in a sphere of 15 atoms' volume. So small a cell can't hold a shallow, hydrogen-like state. A state with no unpaired electron is spin-restricted. Each method has its own state of each charge, which is the lowest that it found, except that one with a spread carrier has to be 0.7 eV lower to count, and one with a carrier trapped elsewhere 0.5 eV. Charges that weren't tried can be lower, as the film itself can trap further carriers. A bond is any contact within 0.45 Å of the covalent radii's sum that no third atom bridges at over 80°. Formation energies have the Fermi level at the method's own valence edge, and exchange atoms with fcc Ca and hcp Zn. They leave out what the glass itself gained, where undoing the defect shows a gain. If the Ca held all the change, its formal valence would be the charge plus 2. An atom's spin or share is that in its Voronoi cell.", "charges_tried": ["+1", "0", "−1"], "site": "1 of 6", "place_angstrom": [4.2, 6.64, 5.83], "bonds_of_the_Zn_that_was_there_in_r2scan": "O at 1.90, O at 1.95, O at 1.97, O at 2.09 Å", "the_host_cells_atoms_by_number_of_bonds_in_r2scan": {"Ga": {"4": 6, "5": 8, "6": 1}, "In": {"5": 6, "6": 9}, "O": {"2": 1, "3": 20, "4": 38, "5": 1}, "Zn": {"4": 11, "5": 3, "6": 1}}, "structure_before_relaxing_made_from_the_r2scan_host": {"lattice_angstrom": [[10.942, -0.154, -0.306], [-0.154, 10.827, 0.158], [-0.302, 0.157, 10.75]], "positions_angstrom": {"Ga1": [3.92, 10.62, 8.98], "Ga2": [4.67, 2.75, 1.48], "Ga3": [8.18, 0.43, 5.32], "Ga4": [5.01, 9.77, 6.33], "Ga5": [0.41, 10.18, 9.8], "Ga6": [4.98, 7.7, 8.51], "Ga7": [7.88, 6.59, 10.1], "Ga8": [2.89, 10.76, 1.01], "Ga9": [5.82, 5.01, 3.67], "Ga10": [0.45, 5.38, 10.34], "Ga11": [8.26, 3.6, 6.56], "Ga12": [8.92, 6.56, 2.73], "Ga13": [6.26, 7.88, 3.9], "Ga14": [7.44, 6.81, 6.64], "Ga15": [8.37, 9.06, 1.46], "In16": [-0.2, 1.94, 5.29], "In17": [5.55, 2.37, 5.08], "In18": [5.66, 10.84, 2.97], "In19": [5.35, 5.43, 0.11], "In20": [1.69, 7.91, 7.05], "In21": [1.86, 0.28, 6.72], "In22": [2.35, 1.67, 3.27], "In23": [3.07, 6.03, 2.58], "In24": [0.12, 4.09, 2.6], "In25": [2.75, 7.51, -0.29], "In26": [2.45, 4.02, 5.53], "In27": [0.57, 8.9, 2.4], "In28": [7.82, 9.44, 8.82], "In29": [8.68, 3.73, 10.2], "In30": [10.15, 1.23, 0.97], "O31": [9.84, 9.07, 9.24], "O32": [10.08, 5.34, 3.38], "O33": [4.79, 6.64, 4.02], "O34": [7.09, 9.92, 10.76], "O35": [3.82, 6.34, 9.24], "O36": [3.52, 3.52, 7.54], "O37": [9.29, 3.31, 8.1], "O38": [1.39, 9.42, 11.23], "O39": [9.79, 8.13, 3.26], "O40": [4.58, 4.26, 5.17], "O41": [9.6, 5.67, 9.81], "O42": [1.33, 4.12, 9.21], "O43": [6.87, 3.57, 4.03], "O44": [8.33, 0.29, 7.45], "O45": [0.33, 1.56, 7.42], "O46": [2.93, 1.9, 1.26], "O47": [1.66, 6.07, 0.93], "O48": [4.3, 7.04, 1.15], "O49": [4.81, 9.42, 4.46], "O50": [6.53, 3.07, 7.01], "O51": [3.78, 11.0, 7.17], "O52": [2.11, 4.25, 3.4], "O53": [8.77, 2.26, 5.42], "O54": [2.21, -0.34, 2.62], "O55": [9.93, 10.03, 1.48], "O56": [2.04, 1.89, 5.3], "O57": [8.43, 5.36, 6.09], "O58": [6.29, 0.52, 5.81], "O59": [7.02, 4.96, 10.36], "O60": [2.82, 0.84, 9.75], "O61": [5.72, 6.28, 7.21], "O62": [6.14, 7.41, 10.08], "O63": [4.22, 3.69, 10.53], "O64": [6.76, 8.94, 2.45], "O65": [2.45, 5.96, 6.43], "O66": [1.06, 6.87, 9.0], "O67": [7.18, 8.17, 5.47], "O68": [4.83, 4.52, 2.15], "O69": [5.95, 9.24, 7.88], "O70": [6.26, 1.79, 1.43], "O71": [7.18, 6.3, 3.23], "O72": [4.48, 1.68, 3.42], "O73": [1.47, 9.47, 5.53], "O74": [0.13, 1.08, 10.25], "O75": [8.47, 7.42, 11.72], "O76": [7.66, 0.65, 3.5], "O77": [-0.36, 7.47, 6.56], "O78": [9.75, 10.63, 5.23], "O79": [3.97, 8.96, 9.68], "O80": [1.44, 9.65, 8.36], "O81": [11.18, 1.84, 2.84], "O82": [5.44, 1.08, 9.13], "O83": [4.58, 10.18, 1.33], "O84": [0.31, 4.06, 5.92], "O85": [2.0, 7.68, 3.3], "O86": [8.15, 7.33, 8.29], "O87": [9.11, 3.06, 1.6], "O88": [3.84, 8.24, 6.88], "O89": [8.72, 1.49, -0.64], "O90": [0.32, 3.55, 0.58], "Zn91": [0.23, 3.51, 7.78], "Zn92": [1.79, 2.4, -0.31], "Zn93": [9.68, 1.3, 8.42], "Zn94": [5.19, 4.44, 7.19], "Zn95": [7.72, 2.47, 2.73], "Zn96": [6.65, 0.99, 10.67], "Zn97": [2.66, 5.19, 8.29], "Zn98": [6.65, 1.21, 7.69], "Zn99": [10.31, 8.85, 5.02], "Zn100": [5.57, 8.6, 0.63], "Zn101": [10.29, 5.62, 5.32], "Zn102": [4.0, 2.49, 9.1], "Zn103": [2.89, 9.17, 4.14], "Zn104": [10.15, 7.34, 8.29], "Ca105": [4.2, 6.64, 5.83]}}, "gap_in_hse06_ev": 2.77, "gap_in_r2scan_ev": 1.57, "levels": [{"charges": "+1/0", "above_valence_edge_in_hse06_ev": 0.19, "below_conduction_edge_in_hse06_ev": 2.58, "above_valence_edge_in_r2scan_ev": -0.1, "notes_on_hse06": ["Here the spin changes on the atoms beside the Ca, and hardly on the Ca itself."]}, {"charges": "0/−1", "above_valence_edge_in_hse06_ev": null, "below_conduction_edge_in_hse06_ev": null, "notes_on_hse06": ["Here there is no value, as a carrier is spread over the cell at charge −1."]}], "vertical_levels": [{"from_charge": "+1", "to_charge": "0", "above_valence_edge_in_hse06_ev": 1.71, "below_conduction_edge_in_hse06_ev": 1.06}], "states_in_hse06": [{"charge": "+1", "unpaired_electrons": 1, "carriers": "on or beside the defect", "lowest_of_the_charges_tried_at_fermi_levels": "below 0.19 eV", "formation_energy_in_r2scan_ev": -2.21, "correction_included_in_hse06_ev": 0.18, "bonds_of_the_added_Ca": "O at 2.11, O at 2.23, O at 2.23, O at 2.30, O at 2.48, O at 2.76 Å", "atoms_with_most_spin": [{"atom": "O88", "spin": 0.77, "from_the_added_atom_angstrom": 2.2, "bonds": "Ga at 2.07, In at 2.14, Ca at 2.23 Å"}, {"atom": "O51", "spin": 0.11, "from_the_added_atom_angstrom": 4.3, "bonds": "Ga at 1.85, Ga at 1.88, In at 2.10 Å"}], "other_minima": [{"uncorrected_energy_over_this_in_hse06_ev": -0.34, "unpaired_electrons": 1, "carriers": "some trapped elsewhere in the film"}, {"uncorrected_energy_over_this_in_hse06_ev": -0.24, "unpaired_electrons": 1, "carriers": "some trapped elsewhere in the film"}], "unpaired_electrons_tried_in_either_method": [1], "starts": {"HSE06": 3, "r²SCAN": 15}, "largest_force_ev_per_angstrom": 0.034, "relaxed_positions_of_atoms_that_moved_over_0.15_angstrom": {"Ga4": [5.13, 9.95, 6.3], "Ga9": [6.0, 5.03, 3.41], "Ga12": [9.17, 6.56, 2.58], "Ga13": [6.6, 7.75, 3.72], "Ga15": [8.41, 9.08, 1.3], "In17": [5.5, 2.52, 5.06], "In20": [1.48, 7.91, 7.1], "O32": [10.26, 5.35, 3.33], "O33": [5.08, 6.64, 3.63], "O39": [9.95, 8.1, 3.25], "O40": [4.54, 4.42, 5.16], "O49": [4.73, 9.38, 4.6], "O51": [3.71, 10.8, 7.19], "O58": [6.27, 0.68, 5.82], "O71": [7.46, 6.21, 3.06], "O75": [8.6, 7.46, 11.63], "O85": [2.15, 7.67, 3.33], "O88": [3.6, 8.23, 7.18], "Ca105": [4.22, 6.84, 5.55]}}, {"charge": "0", "unpaired_electrons": 0, "lowest_of_the_charges_tried_at_fermi_levels": "above 0.19 eV", "formation_energy_in_r2scan_ev": -2.31, "bonds_of_the_added_Ca": "O at 2.13, O at 2.17, O at 2.22, O at 2.29, O at 2.43 Å", "unpaired_electrons_tried_in_either_method": [0], "starts": {"HSE06": 2, "r²SCAN": 7}, "largest_force_ev_per_angstrom": 0.013, "relaxed_positions_of_atoms_that_moved_over_0.15_angstrom": {"Ga9": [5.95, 5.01, 3.45], "Ga12": [9.12, 6.57, 2.62], "Ga13": [6.51, 7.75, 3.75], "O32": [10.24, 5.37, 3.35], "O33": [5.0, 6.62, 3.67], "O65": [2.28, 5.96, 6.44], "O71": [7.4, 6.21, 3.08], "O88": [3.77, 8.33, 7.01], "Ca105": [4.22, 6.71, 5.65]}}, {"charge": "−1", "unpaired_electrons": 1, "carriers": "some spread over the cell", "bonds_of_the_added_Ca": "O at 2.13, O at 2.16, O at 2.22, O at 2.29, O at 2.43, Zn at 3.23 Å", "atoms_with_most_spin": [{"atom": "In27", "spin": 0.03, "from_the_added_atom_angstrom": 5.3, "bonds": "O at 2.12, O at 2.13, O at 2.16, O at 2.19, O at 2.22 Å"}], "unpaired_electrons_tried_in_either_method": [1], "starts": {"HSE06": 2, "r²SCAN": 11}, "largest_force_ev_per_angstrom": 0.009, "relaxed_positions_of_atoms_that_moved_over_0.15_angstrom": {"Ga9": [5.94, 5.0, 3.48], "Ga12": [9.11, 6.55, 2.62], "Ga13": [6.52, 7.75, 3.75], "O32": [10.24, 5.37, 3.36], "O33": [5.01, 6.63, 3.67], "O65": [2.28, 5.96, 6.44], "O71": [7.4, 6.19, 3.09], "O88": [3.76, 8.34, 7.02], "Ca105": [4.2, 6.73, 5.64]}}]}